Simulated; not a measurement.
{"property": "cleavage", "host": "NbAs", "host_structure": "NbAs-type", "plane": "(0 0 1)", "series": ["The cleavage of NbAs-type NbAs", "The cleavage of NbAs-type crystals on (0 0 1)"], "definition": "The work of separation is the energy to part the crystal at a cut, per unit area, and so is the sum of the two new faces' energies. The rigid one moves the two sides apart with no atom relaxed, and the traction is its slope with the opening. The cut is the one with the lowest relaxed work that was found in the plane's own cell, and the lowest work also counts any wider cell that was searched. Griffith's toughness is the stress intensity at which a sharp mode-I crack on this plane releases the lowest work, by anisotropic elasticity in plane strain. It is given as a range over the directions of the crack's front. It leaves out lattice trapping and plastic flow, so a ductile metal's real toughness is far higher. The z axis is the plane's normal, so a slab's upper face is (0 0 1).", "method": "r²SCAN in VASP 6.6.1 (a patched build), on 12 atoms that are 17.6 Å thick, in a cell of 3.46 × 3.46 Å, with about 12.5 Å of vacuum once they're apart. The learned potential PET-MAD ranked 3 cuts of the plane's own cell, and searched the lowest for other forms, in 62 relaxations from shakes and bursts of heat. It searched 3 doubled cells and the 2×2 one likewise, for reconstructions and stepped cuts, in 771 more. r²SCAN then relaxed the starts that are listed, and every value and structure here is DFT's. No atom was added or removed, and a reconstruction of a longer period would be missed. Proposed forms in which a layer peels off were left out, since in a metastable crystal they begin another phase. So were clean faces on which the search's heat or hard shakes had put an atom on another element's site, or sunk one metal below another, which takes diffusion. The slab's middle, with 4 of its atoms, was held as in the crystal. The rest was relaxed on 72 k-points, and the energy is on 196 k-points, with Methfessel–Paxton smearing of 0.2 eV and, where its faces differ, a dipole correction. A relaxation had that only if the slab has a gap and its two vacuum levels differ by over 1 eV. The closed cell has the same points in the plane, and its cut was opened by lengthening its third vector, with fewer points along that as it opens, which can move the curve's tail by up to 3% of the work. All values are from plane waves to 600 eV and the PAW datasets Nb_sv_GW and As_d. Stresses were corrected for the basis's Pulay stress. Moments, parallel on each face, were tried on any d elements among the atoms that lose bonds. A magnetic state is given if it's over 4 meV lower, so where moments are just setting in, a traction can be too high by a few per cent of the peak. PBEsol, RPBE and r²SCAN+rVV10 repeated the key energies, and the traction at r²SCAN's peak, as single points on its structures, strained to their own lattices, but for r²SCAN+rVV10, which is on r²SCAN's. The other functionals had the starting moments of r²SCAN's magnetic states, and tried no others. Bader's charges are from critic2. Neighbours are listed out to 3.20 Å, or to 1.22 times the nearest one's distance if that is more, and gaps are those on the k-mesh. There is no spin–orbit coupling, zero-point motion or temperature.", "known_errors": "The main method missed its check against published measurements, most of them taken from abstracts or at second hand: Griffith's toughness was off by 64% (1.3 MPa√m) at the median of 12 measured planes of metallic crystals, and too low in 9, as plastic flow adds to the real one, and the order was right in 60% of the pairs whose measurements differ by over 30%. The plane of lowest toughness was one that is seen to cleave most readily in 36 of 47 crystals. In a sample of planes, a finer k-mesh or a thicker slab moved the work by under 1%, but by 3% where a face reconstructs deeply. Single points in a second code, our DFT code, on the same structures gave most works within 2%, and all within about 4%. With dispersion a slab still attracts its images: twice the vacuum raised such functionals' works by up to 0.013 J/m², which is 3% of a layered crystal's. A harder search of the wider cells was then added wherever a wider form competes, except in metallic elements, but such a plane may have a still lower one. The traction is that of the cut of the lowest rigid work, and on the learned potential another cut's peak is over 10% lower in 4% of planes.", "doubts": ["Some of these results are doubtful; see the notes after them."], "rigid_work_of_separation_J_per_m2": {"r2SCAN": 4.14, "PBEsol": 4.53, "RPBE": 3.6, "r2SCAN+rVV10": 4.66}, "relaxed_work_of_separation_J_per_m2": {"r2SCAN": 2.32, "PBEsol": 2.6, "RPBE": 1.758, "r2SCAN+rVV10": 2.83}, "agreement_on_the_lowest_work": "The methods span 1.07 J/m², or 45% of their mean size.", "peak_traction_GPa": {"r2SCAN": 29.2, "PBEsol": 30.7, "RPBE": 25.8, "r2SCAN+rVV10": 30.6}, "agreement_on_the_traction": "The methods span 4.9 GPa, or 17% of their mean size.", "opening_at_the_peak_r2SCAN_ang": 0.6, "Griffith_toughness_r2SCAN_MPa_sqrt_m": [0.71, 0.73], "stiffness_along_the_normal_r2SCAN_GPa": 238, "cut": {"bonds_broken_in_the_cell": "2 Nb–As of 2.62 Å", "outermost_atoms": "1 Nb on the upper face and 1 As on the lower", "gap_between_its_atomic_planes_ang": 1.97, "bonds_broken_per_nm2": 16.7, "rigid_work_per_broken_bond_r2SCAN_eV": 1.55}, "perfect_crystal_r2SCAN": {"space_group": "I4_1md (109)", "conventional_cell_to_which_the_indices_refer": {"a_ang": 3.458, "c_ang": 11.763}, "atoms": [{"element": "As", "neighbours_ang": "6 Nb at 2.628", "bader_charge_e": -1.09}, {"element": "Nb", "neighbours_ang": "6 As at 2.628", "bader_charge_e": 1.09}]}, "rigid_opening_r2SCAN": {"columns": ["opening_ang", "energy_J_per_m2", "traction_GPa", "largest_moment_muB"], "rows": ["0 | 0.0 | -0.06 | –", "0.15 | 0.118 | 14.7 | –", "0.3 | 0.412 | 23.7 | –", "0.45 | 0.806 | 28.2 | –", "0.6 | 1.243 | 29.2 | –", "0.8 | 1.815 | 27.5 | –", "1.05 | 2.442 | 21.9 | 0.37", "1.4 | 3.075 | 14.5 | 0.66", "1.9 | 3.61 | 7.45 | 0.88", "2.6 | 3.931 | 2.59 | 1.0", "3.6 | 4.071 | 0.64 | 1.03", "apart | 4.143 | – | 1.02"]}, "starts_on_the_coarser_mesh_r2SCAN": [{"start": "the rigid cut", "work_J_per_m2": 4.24}, {"start": "the potential's lowest", "work_J_per_m2": 2.32, "ended": "as the one given"}, {"start": "a shake of the best", "work_J_per_m2": 2.32}], "relaxed_slab_r2SCAN": {"work_function_eV": {"upper_face": 4.38, "lower_face": 5.33}, "outermost_atoms_of_the_upper_face": [{"element": "As", "depth_ang": 0.0, "moved_outwards_ang": 0.79, "moved_sideways_ang": 1.73, "neighbours_ang": "4 Nb at 2.642, 1 Nb at 2.801", "bader_charge_e": -0.98}, {"element": "Nb", "depth_ang": 1.0, "moved_outwards_ang": -1.18, "moved_sideways_ang": 1.73, "neighbours_ang": "4 As at 2.642, 1 As at 2.758, 4 Nb at 3.036", "bader_charge_e": 0.96}], "outermost_atoms_of_the_lower_face": [{"element": "As", "depth_ang": 0.0, "moved_outwards_ang": 0.04, "moved_sideways_ang": 0.0, "neighbours_ang": "4 Nb at 2.640", "bader_charge_e": -0.86}, {"element": "Nb", "depth_ang": 0.99, "moved_outwards_ang": 0.02, "moved_sideways_ang": 0.0, "neighbours_ang": "2 As at 2.624, 4 As at 2.640", "bader_charge_e": 1.23}], "structure": {"cell_ang": [[3.458, 0.0, 0.0], [0.0, 3.458, 0.0], [0.0, 0.0, 28.2]], "atoms_ang": ["As 1.730 -0.001 6.206", "Nb 0.001 -1.729 7.200", "As 1.730 -1.729 9.174", "Nb 3.459 -3.458 10.160", "As 3.459 -1.729 12.132", "Nb 1.730 -3.458 13.099", "As 3.459 -3.458 15.072", "Nb 5.188 -5.187 16.040", "As 5.188 -3.458 17.987", "Nb 3.459 -5.187 18.946", "As 3.459 -5.187 21.746", "Nb 5.188 -6.916 20.745"]}}, "notes_on_the_results": {"doubts": ["r²SCAN gave the host's atoms at the faces moments of up to 1.02 μB, though the crystal isn't a magnet. It tends to overstate metals' magnetism.", "Even in the plane's own cell, the clean faces are a reconstruction that the search found, and which may need heat to form. Relaxed as they were cut, their work without spin is 1.92 J/m², or 83%, higher."]}, "run_times": ["r²SCAN relaxation of the crystal, in VASP (4 atoms): 2,352 s on 16 vCPUs (AMD EPYC).", "a search of cuts and their faces on the learned potential PET-MAD (12 atoms): 125 s on 16 vCPUs (AMD EPYC).", "r²SCAN relaxation of a slab, in VASP, 2 runs (12 atoms): 607 to 990 s each on 16 vCPUs (AMD EPYC).", "r²SCAN trial of moments, in VASP (12 atoms): 919 s on 16 vCPUs (AMD EPYC).", "r²SCAN relaxation of a slab, from a shake, in VASP (12 atoms): 1,244 s on 16 vCPUs (AMD EPYC).", "r²SCAN single point of the closed cell, in VASP (12 atoms): 531 s on 16 vCPUs (AMD EPYC).", "r²SCAN single point of a slab, in VASP, 2 runs (12 atoms): 1,352 to 3,443 s each on 16 vCPUs (AMD EPYC, Intel Xeon).", "r²SCAN single point of a partly opened cut, in VASP, 10 runs (12 atoms): 797 to 2,904 s each on 16 vCPUs (AMD EPYC, Intel Xeon).", "PBEsol relaxation of the crystal, in VASP (4 atoms): 230 s on 16 vCPUs (AMD EPYC).", "PBEsol single point of the closed cell, in VASP (12 atoms): 341 s on 16 vCPUs (AMD EPYC).", "PBEsol single point of a slab, in VASP, 3 runs (12 atoms): 755 to 1,559 s each on 16 vCPUs (AMD EPYC).", "PBEsol single point of a partly opened cut, in VASP (12 atoms): 332 s on 16 vCPUs (AMD EPYC).", "RPBE relaxation of the crystal, in VASP (4 atoms): 309 s on 16 vCPUs (AMD EPYC).", "RPBE single point of the closed cell, in VASP (12 atoms): 270 s on 16 vCPUs (AMD EPYC).", "RPBE single point of a slab, in VASP, 2 runs (12 atoms): 437 to 1,882 s each on 16 vCPUs (AMD EPYC).", "RPBE single point of a partly opened cut, in VASP (12 atoms): 483 s on 16 vCPUs (AMD EPYC).", "r²SCAN+rVV10 single point of the closed cell, in VASP (12 atoms): 581 s on 16 vCPUs (AMD EPYC).", "r²SCAN+rVV10 single point of a slab, in VASP, 2 runs (12 atoms): 1,501 to 2,989 s each on 16 vCPUs (AMD EPYC).", "r²SCAN+rVV10 single point of a partly opened cut, in VASP (12 atoms): 708 s on 16 vCPUs (AMD EPYC).", "a search of faces in a wider cell on the learned potential PET-MAD, 4 runs (24 to 48 atoms): 275 to 1,402 s each on 16 vCPUs (AMD EPYC, Intel Xeon).", "r²SCAN phonons and stiffness of the unstrained crystal, in VASP (32 atoms): 22,120 s on 32 vCPUs (AMD EPYC)."]}